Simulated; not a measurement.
{"formula": "B6Sb", "space_group": "R-3m", "property": "pair of antisites", "of": {"defect": "B and Sb on each other's sites", "charge": 0}, "method": {"name": "r²SCAN supercell, relaxed in a fixed cell", "program": "dft", "known_error": "It wasn't checked against measurement; in our tests larger cells changed it by up to 0.52 eV, and may change it by more where the two atoms aren't neighbours or leave their sites."}, "notes": ["Two nearby atoms of unlike elements, from among B and Sb, were exchanged in a supercell of 112 atoms that repeats every 11.0 Å, and all atoms were relaxed in the fixed cell.", "Only the neutral defect was calculated, though in a crystal with a gap a charged one may cost less.", "An element's sites are numbered in the order in which the structure lists them.", "The values leave out spin–orbit coupling.", "The remaining notes are on the crystal's structure and ground state.", "The gap in r²SCAN is typically 20 to 30% too narrow, by our tests."], "values": {"energy_to_exchange_two_nearby_atoms_eV": 3.36}, "structure": {"cell": {"a": 6.444, "c": 12.062}, "sites": [["B", "18h", 0.1015, 0.8985, 0.3806], ["B", "18h", 0.1418, 0.8582, 0.5275], ["Sb", "6c", 0, 0, 0.1104]], "relaxed_in": "r²SCAN", "starting_structure": "a calculated one from the Open Quantum Materials Database"}, "ground_state": {"method": "r²SCAN", "program": "dft", "energy_above_hull_meV_per_atom": 1, "magnetic_order": "none"}, "notes_on_the_results": {"notes": ["The cheapest pair is B2–Sb (2.17 Å), whose exchange takes 3.36 eV.", "The mean distance to the atoms that were nearest to each site goes from 1.77 to 2.26 Å with Sb on B2's site (5 B) and from 2.17 to 1.89 Å with B on Sb's site (1 Sb and 2 B, which end at 1.77 to 2.13 Å). The distances that shorten by 0.4 Å or more, to under 3.6 Å, are 1 Sb–Sb from 3.69 to 3.13 Å, 2 B–Sb from 3.70 to 3.07 Å, 1 B–Sb from 3.96 to 3.53 Å, 2 B–B from 3.39 to 2.97 Å, 2 B–B from 3.70 to 3.27 Å and 2 B–B from 3.81 to 3.30 Å. One Sb atom moves by 0.6 Å.", "The crystal's gap in r²SCAN is 2.29 eV, and the swap leaves no level deep in it, and no free electrons or holes.", "A learned potential (PET-OMat) gave DFT its first guesses, and found no other low minimum by pushing the atoms around this pair, leaving aside any in which it goes back. Also relaxed: B1–Sb (3.39 Å), 0.79 eV higher; B1–Sb (3.45 Å), 0.90 eV higher; B1–Sb (3.34 Å), 1.11 eV higher. A further pair was relaxed only with that potential, which puts B1–Sb (3.81 Å) higher, though it can misrank them."]}, "run_times": {"this_property": ["The learned potential PET-OMat, relaxations of a supercell with an antisite pair (112 atoms, 5 defect positions): 59 s on 16 vCPUs (AMD EPYC).", "r²SCAN relaxation in a fixed cell, 5 runs (112 atoms, 9 k-points, 5 steps): 27 to 59 s each on 16 vCPUs, summing to 3.4 min.", "r²SCAN single point, 9 runs (112 atoms): from 48 s to 1.9 min (both of those: 9 k-points, spin-polarised) on 16 vCPUs (Intel Xeon), summing to 10 min.", "r²SCAN single point, 2 runs (14 atoms): 7 s (72 k-points) and 10 s (6×6×6 k-mesh) on 4 vCPUs (Intel Xeon).", "Together these used 4.0 vCPU-hours.", "Its runs, timed or not, include those on the perfect crystal."]}}